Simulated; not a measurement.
{"formula": "AgF", "space_group": "P6_3/mmc", "property": "spin–orbit splittings at the band edges", "method": {"name": "r²SCAN with spin–orbit coupling", "program": "dft", "known_error": "In our tests on 11 semiconductors with no atom heavier than tellurium, r²SCAN's split-off energies were typically 5% under the measured ones (in Carrier and Wei, arXiv:cond-mat/0403409), while its gaps are usually too narrow, and its spin splittings have had only one test against measurement (Sakano et al., arXiv:1205.3005)."}, "notes": ["The bands, and so the gap, were made self-consistent with spin–orbit coupling, with no atom moved.", "The crystal has an inversion, which with time reversal keeps every level twofold, so no band's spins are split.", "The remaining notes are on the crystal's structure and ground state.", "r²SCAN puts Cu's and Ag's filled d levels too high, so such a compound's gap is typically 1 to 2 eV too narrow, and can close."], "structure": {"cell": {"a": 3.155, "c": 6.577}, "sites": [["Ag", "2c", "1/3", "2/3", 0.25], ["F", "2a", 0, 0, 0]], "relaxed_in": "r²SCAN", "starting_structure": "a calculated one from the Materials Cloud three-dimensional crystals database, as copied in the data set Massive Atomic Diversity"}, "values": {"r²SCAN_gap_without_the_coupling_eV": 0.24, "r²SCAN_gap_with_the_coupling_eV": 0.15, "valence_top_at": "M", "conduction_bottom_at": "Γ", "valence_spin_splitting_meV": 0, "valence_spin_splitting_coefficient_α_eV_Å": 0, "conduction_spin_splitting_meV": 0, "conduction_spin_splitting_coefficient_α_eV_Å": 0}, "measured": ["Measured on AgF (Fm-3m): band gap 2.8 eV.", "Measured on AgF (rocksalt, Fm-3m): band gap 2.8 eV (indirect).", "Measured on AgF (Fm-3m): band gap 2.8 eV (4.8 K)."], "ground_state": {"method": "r²SCAN", "program": "dft", "energy_above_hull_meV_per_atom": 0, "magnetic_order": "none"}, "notes_on_the_results": {"notes": ["Without the coupling, neither edge is a threefold level that lies clear of the other bands, so no split-off energy is given."]}, "run_times": {"this_property": ["r²SCAN+SOC single point with band energies (4 atoms, 324 k-points, with a search for the band edges over many further k-points): 8 s on 4 vCPUs (AMD EPYC)."]}}